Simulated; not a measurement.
{"formula": "La3Ni2Sn3", "space_group": "Cmcm", "property": "relaxed structure and formation energy", "method": {"name": "r²SCAN", "program": "dft", "known_error": "On alloys and other crystals with few anions or none in our tests, it missed measured formation enthalpies by 0.05 eV per atom and volumes by 1.5% on average. Its competing phases and elements may have used any of our builds. Put on one zero, their energies agreed within 0.13 meV per atom in nine of ten, but about one magnetic run in fifty ended in another state."}, "notes": ["A learned potential took the relaxation's first steps, and DFT finished it. No distortion of lower symmetry was looked for, except any that an order of spins or orbitals brings, so the crystal may be unstable against one.", "The values with spin–orbit coupling rest on a further run, with no atom moved. All the others leave it out.", "The hull is built from a list of measured and predicted phases of these elements, in the same method. Most of those were relaxed by a learned potential and then loosely by DFT, which in a few left the potential's cell as it was.", "In our tests the cohesive energies of 22 transition metals missed by 0.4 eV per atom on average, and a compound carries its elements' errors in proportion.", "The states at the Fermi level are averaged over about 0.1 eV.", "A label such as La1 counts that element's sites, in the structure's order.", "The formation energy is relative to double hcp La, ferromagnetic fcc Ni and grey Sn.", "Our list of phases has no other structure of this formula, so none was compared.", "r²SCAN puts grey tin, the reference for Sn, about 0.1 eV per atom too far below white tin, the metal (against the real difference in Mehl et al., arXiv:2010.07168). So a metal's formation energy can be about 0.1 eV too high for each Sn atom, as our fit to measured intermetallics also finds, with a wide scatter. That changes its energy above the hull only where elemental Sn is a competing phase."], "structure": {"cell": {"a": 4.576, "b": 11.301, "c": 15.57}, "sites": [["La", "4c", 0, 0.1323, 0.25], ["La", "8f", 0, 0.4165, 0.1082], ["Ni", "8f", 0, 0.2971, 0.6023], ["Sn", "4c", 0, 0.8309, 0.25], ["Sn", "8f", 0, 0.1357, 0.0368]], "relaxed_in": "r²SCAN", "before_relaxation": {"source": "a calculated one from the Alexandria database", "space_group": "Cmcm", "cell": {"a": 4.603, "b": 11.261, "c": 15.623}, "sites": [["La", "4c", 0, 0.1317, 0.25], ["La", "8f", 0, 0.4162, 0.109], ["Ni", "8f", 0, 0.2973, 0.603], ["Sn", "4c", 0, 0.8315, 0.25], ["Sn", "8f", 0, 0.1333, 0.0368]]}}, "values": {"formation_energy_eV_per_atom": -0.702, "energy_above_hull_meV_per_atom": 19, "cohesive_energy_eV_per_atom": 4.56, "band_gap_eV": 0.0, "states_at_fermi_level_per_eV_per_atom": 0.42, "unenhanced_sommerfeld_coefficient_mJ_per_K2_per_mol_of_atoms": 0.98, "density_g_per_cm3": 7.34, "volume_Å3_per_atom": 25.16, "magnetic_order": "none", "formation_energy_with_spin_orbit_eV_per_atom": -0.704, "band_gap_with_spin_orbit_eV": 0.0, "states_at_fermi_level_with_spin_orbit_per_eV_per_atom": 0.42, "dimensions_of_bonding": 3, "is_polar": false, "nearest_neighbours_Å": {"Ni–Sn": 2.62, "La–Sn": 3.21, "La–Ni": 3.24}, "neighbours": {"La1": "5 Sn (2 at 3.21, 2 at 3.32 and 1 at 3.41 Å), 4 Ni at 3.34 Å and 6 La (2 at 3.90 and 4 at 4.01 Å)", "La2": "4 Ni (1 at 3.24, 2 at 3.33 and 1 at 3.55 Å), 7 Sn at 3.27 to 3.55 Å and 4 La (1 at 3.86, 1 at 3.90 and 2 at 4.01 Å)", "Ni": "4 Sn (2 at 2.62, 1 at 2.72 and 1 at 2.83 Å) and 6 La at 3.24 to 3.55 Å", "Sn1": "2 Ni at 2.72 Å (116° apart) and 7 La (2 at 3.21, 4 at 3.32 and 1 at 3.41 Å)", "Sn2": "3 Ni (2 at 2.62 and 1 at 2.83 Å), 6 La at 3.27 to 3.55 Å and 1 Sn at 3.27 Å"}, "lowest_mixture_of_other_formulas": [{"formula": "La4Ni2Sn5", "space_group": "C2/m", "share_of_atoms": 0.628, "formation_energy_eV_per_atom": -0.776, "structure_is_by_analogy": true}, {"formula": "La4Sn3", "space_group": "I-43d", "share_of_atoms": 0.209, "formation_energy_eV_per_atom": -0.931, "structure_is_by_analogy": true}, {"formula": "LaNi5", "space_group": "P6/mmm", "share_of_atoms": 0.163, "formation_energy_eV_per_atom": -0.235, "structure_is_from": "the Materials Project"}], "energy_above_that_mixture_meV_per_atom": 19}, "notes_on_the_results": {"notes": ["The relaxed crystal is itself among the listed phases, one from Alexandria.", "No lower state came from starting with parallel or opposed spins."]}, "run_times": {"relaxation_and_ground_state": ["The learned potential PET-OMat, first guess at the structure, which DFT may not use (16 atoms): 9 s on 4 vCPUs (AMD EPYC).", "r²SCAN single point, 2 runs (16 atoms): 26 s (96 k-points, light settings) and 43 s (24 k-points, spin-polarised) on 4 vCPUs (AMD EPYC).", "r²SCAN single point, 9 runs: from 15 s (16 atoms, 96 k-points, spin-polarised, light settings) to 34 s (32 atoms, 48 k-points, spin-polarised, light settings) on 16 vCPUs (AMD EPYC), summing to 3.5 min.", "r²SCAN relaxation (16 atoms, 120 k-points, 5 steps): 23 s on 16 vCPUs (AMD EPYC).", "r²SCAN single point with band energies (16 atoms, 120 k-points, bands at 112 k-points): 30 s on 16 vCPUs (AMD EPYC).", "r²SCAN single point with density of states (16 atoms, 54 k-points, 432-point k-mesh for the density of states): 24 s on 16 vCPUs (AMD EPYC).", "r²SCAN+SOC single point with density of states (16 atoms, 54 k-points, 432-point k-mesh for the density of states): 99 s on 16 vCPUs (AMD EPYC).", "Together these used 1.8 vCPU-hours."]}}